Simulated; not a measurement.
{"formula": "Li5TaO5", "space_group": "C2/m", "property": "Seebeck coefficient against doping and temperature", "of": {"carriers": "holes"}, "method": {"name": "Boltzmann equation at a constant relaxation time, on r²SCAN's bands with spin–orbit coupling", "program": "The DFT code and BoltzTraP2 26.3.1"}, "notes": ["BoltzTraP2 interpolated the bands from 603 k-points that symmetry leaves distinct, and misses further points near the edges by about 1 meV.", "Each mass is that of one parabolic band with as many holes and the same conductivity or Seebeck coefficient.", "The values without an axis are for grains of all orientations side by side. In so low a symmetry the axes are the conductivity's principal ones, which are found anew at each doping and temperature.", "While one sign of carrier conducts, the coefficient depends on how the relaxation time changes with energy, and not on its length. The second set of values has scattering in proportion to the density of states, which in doped crystals missed measurements by more, nearly always falling short, and sometimes had the wrong sign.", "Doping only moves the Fermi level in the static crystal's bands, which is crude at 10²¹ per cm³. Phonon drag and polarons are left out, and whether the crystal can be so doped or so heated isn't calculated.", "The remaining notes are on the crystal's structure and ground state.", "In a wide-gap oxide of Ti, V, Nb, Ta, Mo or W, the gap in r²SCAN is typically 0 to 15% below the measured edge of absorption, by our tests."], "caution": "Some of these results are doubtful; see the notes after them.", "structure": {"cell": {"a": 9.709, "b": 3.993, "c": 5.794, "beta": 108.64}, "sites": [["Li", "2a", 0, 0, 0], ["Li", "4i", 0.2856, 0, 0.1535], ["Li", "4i", 0.3081, 0, 0.6393], ["Ta", "2c", 0, 0, 0.5], ["O", "2d", 0, 0.5, 0.5], ["O", "4i", 0.1459, 0, 0.3265], ["O", "4i", 0.1569, 0, 0.8177]], "relaxed_in": "r²SCAN", "starting_structure": "a calculated one from the Materials Project"}, "values": {"net_doping_per_cm3": [1e+18, 1e+19, 1e+20, 1e+21], "seebeck_coefficient_microvolt_per_K": {"300 K": [739, 540, 344, 158], "600 K": [820, 622, 424, 230], "900 K": [865, 667, 469, 272]}, "seebeck_coefficient_with_scattering_by_density_of_states_microvolt_per_K": {"300 K": [672, 474, 280, 105], "600 K": [767, 568, 371, 181], "900 K": [820, 622, 424, 230]}, "seebeck_coefficient_by_axis_microvolt_per_K": {"best conducting": {"300 K": [729, 531, 334, 148], "600 K": [809, 611, 413, 220], "900 K": [859, 661, 463, 268]}, "second": {"300 K": [734, 535, 338, 152], "600 K": [812, 613, 415, 221], "900 K": [855, 656, 458, 262]}, "third": {"300 K": [858, 660, 462, 250], "600 K": [888, 690, 490, 285], "900 K": [908, 710, 511, 310]}}, "conductivity_over_relaxation_time_1e18_per_ohm_m_s": {"300 K": [0.014, 0.14, 1.4, 13], "600 K": [0.011, 0.11, 1.1, 10], "900 K": [0.0087, 0.087, 0.87, 8.3]}, "conductivity_over_relaxation_time_by_axis_1e18_per_ohm_m_s": {"best conducting": {"300 K": [0.021, 0.21, 2.0, 18], "600 K": [0.015, 0.15, 1.4, 13], "900 K": [0.011, 0.11, 1.1, 11]}, "second": {"300 K": [0.019, 0.19, 1.9, 17], "600 K": [0.014, 0.14, 1.4, 13], "900 K": [0.011, 0.11, 1.1, 10]}, "third": {"300 K": [0.0024, 0.025, 0.25, 3.4], "600 K": [0.004, 0.04, 0.41, 4.2], "900 K": [0.0042, 0.042, 0.42, 4.2]}}, "fermi_level_below_the_valence_band_top_eV": {"300 K": [-0.16, -0.1, -0.03, 0.04], "600 K": [-0.38, -0.26, -0.14, -0.01], "900 K": [-0.62, -0.44, -0.26, -0.07]}, "conductivity_mass_in_electron_masses": {"300 K": [2.0, 2.0, 2.0, 2.2], "600 K": [2.6, 2.6, 2.6, 2.8], "900 K": [3.2, 3.2, 3.3, 3.4]}, "seebeck_mass_in_electron_masses": {"300 K": [6.7, 6.7, 6.7, 6.6], "600 K": [6.3, 6.3, 6.3, 6.2], "900 K": [5.9, 5.9, 5.9, 5.9]}, "highest_power_factor_over_relaxation_time_1e10_W_per_m_K2_s": {"300 K": 33, "600 K": 54, "900 K": 62}, "doping_at_that_power_factor_per_cm3": {"300 K": 1e+21, "600 K": 1e+21, "900 K": 1e+21}, "seebeck_coefficient_at_that_power_factor_microvolt_per_K": {"300 K": 158, "600 K": 230, "900 K": 272}, "gap_of_these_bands_eV": 4.27}, "ground_state": {"method": "r²SCAN", "program": "dft", "energy_above_hull_meV_per_atom": 4, "magnetic_order": "none"}, "notes_on_the_results": {"notes": ["The bands have a gap of 4.27 eV, against a gap of 4.32 eV without spin–orbit coupling.", "Within 0.3 eV of their top, the valence bands have maxima at a point near k = (0, 0.56, 0) (2 valleys), at Γ (one valley, 0.06 eV lower), at a point near k = (0.6, 0, 0.06) (2 valleys, 0.06 eV lower), at the zone-boundary point k = (0.5, 0.5, 0) (2 valleys, 0.16 eV lower) and further off at other points. Here k is in the reciprocal axes of the conventional cell. Valleys with a barrier of under 15 meV between them count as one.", "The highest power factor is sought among the dopings of 10¹⁷ to 10²¹ per cm³ that give the coefficient the carriers' own sign, and leave the Fermi level within 0.5 eV of the gap. At 300, 600 and 900 K it is still rising at one of those limits.", "The remaining notes are on the crystal's structure and ground state.", "Learned potentials relaxed some other structures of this formula and put them higher, and DFT didn't calculate them, so one may still be lower."], "on_the_method": {"known_error": "In our only tests with gaps over 1 eV in r²SCAN, on three oxides and TiCoSb, whose gaps reach 2.2 eV, it fell short of all 14 measured coefficients, typically by a third."}}, "run_times": {"this_property": ["r²SCAN+SOC single point with band energies, 3 runs (11 atoms, 100 k-points): from 10 s (bands at 109 k-points) to 19 s (bands at 293 k-points) on 16 vCPUs (AMD EPYC), summing to 45 s.", "BoltzTraP2, band interpolation and Boltzmann transport (11 atoms, 9 bands, 603 irreducible k-points): 10 s on 4 vCPUs (AMD EPYC).", "BoltzTraP2, band interpolation and search for valleys (11 atoms, 9 bands, 603 irreducible k-points): 9 s on 4 vCPUs (AMD EPYC).", "Together these used 13 vCPU-minutes."]}}